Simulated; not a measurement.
{"formula": "Sc2PtZn3", "space_group": "Fmmm", "property": "optical response and colour of a metal", "method": {"name": "r²SCAN", "program": "dft", "known_error": "In our tests on 21 metals, its reflectance near 633 nm missed the measured one by 4 percentage points in the median, but by 19 to 28 in copper, TiN and AuAl₂, and in an earlier test by 38 in VN."}, "notes": ["The spectrum is that of independent particles, without local fields or spin–orbit coupling. The free electrons' damping isn't calculated, but taken as 0.1 eV. The transitions between bands are smeared by 0.1 eV, and their lifetimes, which would smooth peaks and dips, are left out.", "A reflectance is a flat surface's at normal incidence, and the colour is that of its mirror reflection in daylight. They and ε are means over polarisations. The film is free-standing and has that mean ε, and the sunlight is AM1.5G. The sphere is far smaller than the wavelength, and a value for a range is a mean over photon energy.", "The lowest plasmon is taken as the first energy at which ε₁ rises through zero with an ε₂ under 2, or under 5 if that zero is sharp. The strongest peak of energy loss can lie far higher."], "structure": {"cell": {"a": 6.167, "b": 8.75, "c": 15.031}, "sites": [["Sc", "8f", 0.25, 0.25, 0.25], ["Sc", "8g", 0.2452, 0, 0], ["Pt", "8i", 0, 0, 0.1644], ["Zn", "8i", 0, 0, 0.3347], ["Zn", "16m", 0, 0.2457, 0.4178]], "relaxed_in": "r²SCAN", "starting_structure": "a calculated one from the Alexandria database"}, "values": {"unscreened_plasma_energy_of_free_electrons_eV": 4.25, "least_unscreened_plasma_energy_over_polarisations_eV": 3.33, "polarisation_of_plasmon_and_onset": "along a", "lowest_plasmon_eV": 7.37, "interband_onset_eV": null, "reflectance_percent": {"450 nm": 47, "550 nm": 50, "633 nm": 60, "650 nm": 61}, "permittivity_at_633_nm": {"ε1": -7.7, "ε2": 15}, "interband_ε2": {"0.5 eV": 69, "0.75 eV": 54, "1 eV": 36, "1.25 eV": 25, "1.5 eV": 19, "2 eV": 14, "3 eV": 9.5, "5 eV": 9.7}, "plasmonic_quality_−ε1/ε2_at_633_nm": 0.53, "colour_CIELAB": {"L*": 77, "a*": 6, "b*": 5, "C*": 8}, "sunlight_absorbed_by_an_opaque_piece_percent": 38, "daylight_through_a_10_nm_film_percent": 35, "width_of_hyperbolic_range_eV": 0.0, "absorption_of_a_small_sphere_in_water_um2_per_um3": {"400 to 700 nm": 22, "700 to 1350 nm": 5.5}, "mean_interband_ε2_from_800_to_2500_nm": 39}, "ground_state": {"method": "r²SCAN", "program": "dft", "energy_above_hull_meV_per_atom": 44, "magnetic_order": "none"}, "notes_on_the_results": {"notes": ["The free electrons' plasma energy is 4.25 eV (5.3 along a, 3.9 along b and 3.3 along c). The plasmon is given for light polarised along a, where the crystal conducts best. With the transitions between bands, the lowest plasmon lies at 7.37 eV, where that polarisation's ε₁ rises through zero and ε₂, with the free electrons' part, is 2.8. With such a loss a zero counts only if its width is under a fifth of its energy, and this one's width is 0.99 eV. By axis, the lowest plasmons are: 7.37 eV along a, none under 8 eV (a zero at 2.31 eV is too damped) along b and none under 8 eV (a zero at 2.37 eV is too damped) along c.", "For light polarised along a, the ε₂ of the transitions between bands is already over 1 at 0.3 eV, the lowest energy that is looked at, so no onset is given. A clear window, in which it stays under 1 just above the plasmon, is looked for only where the plasmon lies under 5 eV.", "At 633 nm, by axis, ε is −12 + 20i along a, −4.6 + 11i along b and −6.9 + 12i along c. Depending on the polarisation, it reflects 67% along a, 54% along b and 60% along c, a contrast of 12 points by the unrounded values.", "The absorption of a small sphere of it in water has no strong, clear peak between 0.5 and 5 eV, but rises to 52 μm² per μm³ by 5 eV. The sphere's plasmon needs ε₁ near −3.5 and a small ε₂.", "From 2.31 eV to 5.07 eV, ε₁ is negative for one polarisation and positive for another, and that is the widest of several such stretches. But to count as hyperbolic it has to be larger in size than ε₂ in both, and no such range is 0.05 eV wide. Within that stretch it comes nearest at 4.11 eV, where ε is −1.7 + 9.1i along a, 0.96 + 9.3i along b and 2.0 + 11i along c."]}, "run_times": {"this_property": ["r²SCAN single point with independent-particle optics (12 atoms, 300 k-points, 150-point k-mesh for the optics, 170 bands, k·p interpolation between the k-points): 2.3 min on 4 vCPUs (AMD EPYC)."]}}